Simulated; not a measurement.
{"material": "amorphous SiO₂/largely crystalline HfO₂ with an oxide layer of 75% In and 25% Lu", "family": "dipole layers between amorphous silica and largely crystalline hafnia", "design": {"dopant": "In", "codopant": "Lu", "share": 25}, "added_cations_1e14_per_cm2": {"In": 5.44, "Lu": 1.81}, "method": "Learned potentials made this structure. NEP89 quenched the two films, and PET-MAD relaxed them, and then, with every mass set to 25 u, melted the middle of the stack at 5000 K, held it at 3200 K for 4.5 ps, cooled it to 1400 K in 9 ps and then to 100 K, and relaxed it. r²SCAN at 500 eV (PAW, Γ point, dipole correction) then relaxed it for up to 12 steps, towards 0.12 eV/Å. Atoms tagged 0 stayed where the potentials put them, and those tagged 2 moved as one body. The undoped stacks' and crystalline oxides' values were calculated beforehand in the DFT code, with the same PAW files. A threshold shift is the vacuum step of a blank, which is the same stack with a layer of HfO₂, less this stack's.", "check_against_measurements": "This method missed its check: for six elements, differences between mean shifts were 0.32 V off, where 0.25 was allowed and predicting no change gives 0.44. That supports a large change's direction, and not its size. The other quantities are unchecked. No measured shift was compared for In. No measured shift was compared for Lu.", "limits": "There is no silicon channel, gate metal or fixed charge, and the layer was put at the interface by hand. The potentials have no explicit long-range electrostatics. PET-MAD's energies favour large dipoles more than r²SCAN's do, so it probably exaggerates differences between layers. The slab's free faces can set its gap. The melt's height is fixed by an assumed volume for each oxide, which the added thickness mostly repeats.", "note": "This is one small glass. Its step scatters from glass to glass by 0.6 to 1.2 V, depending on the layer, so only the mean of many is a prediction. A state's shares are as the DFT code divides it among the atoms, and another division would give other shares.", "zero_of_the_shifts": "The blank only adds HfO₂ to HfO₂, which should shift nothing, yet its vacuum step lies 0.26 ± 0.05 V from that of the stack with no layer, for an unknown cause. So the zero of these shifts is unsure by about that much, and those from the blank were mostly more negative than the measured ones. This layer's mean shift is negative from the blank and positive from the stack with no layer, so the calculation doesn't show which way it moves a threshold.", "threshold_shift_of_all_cells_V": {"mean": -0.205, "standard_error": 0.072, "cells": 127, "mean_from_the_stack_with_no_layer": 0.057}, "r2SCAN": {"vacuum_step_hafnia_less_silica_eV": -1.757, "slab_gap_eV": 2.578, "highest_filled_state_shares": {"O": 0.88, "Si": 0.04, "Hf": 0.0, "Lu": 0.08, "In": 0.0}, "lowest_empty_state_shares": {"O": 0.54, "Si": 0.04, "Hf": 0.05, "Lu": 0.0, "In": 0.36}, "threshold_shift_V": 0.467, "largest_force_left_eV_per_angstrom": 0.092, "dopants": {"In": {"effective_coordination_number": 4.67, "oxygen_bond_angstrom": 2.12, "share_of_its_oxygens_on_Si": 0.56, "share_of_its_oxygens_on_Hf": 0.64}, "Lu": {"effective_coordination_number": 5.1, "oxygen_bond_angstrom": 2.211, "share_of_its_oxygens_on_Si": 0.6, "share_of_its_oxygens_on_Hf": 0.5}}, "Si_O_Si_bridges": 37, "oxygens_on_one_Si": 22, "O_O_bonds": 0}, "structure_from_the_learned_potentials": {"cell_angstrom": [10.5, 10.5, 29.0], "elements": "O O O Si O Si Si Si Si O O O Si O O Si O O Si O Si O O Si O Si O Si O Si O O O O O Si O O Si O Si O O O O O O Si O O O O O O O Si O Si Si Si Si O Si O O O O O Si O O O O Hf O Hf Hf O O O O O O O O O Hf Hf O O O Hf O Hf O O O O Hf O Hf O O O Hf O Hf Hf O O O O Hf Hf Hf O Hf Hf O Hf O O O Hf Hf Hf O O O Hf O Hf O O O O O O O O Hf O O O Lu Lu O In O In O In O In O O O In O In O O O O", "tags": "10100111100101111100001100001000111111010101001000010001111010110101010022122122122221112121112222212211211121221221111211112212122111212111122211111111111111111111", "positions_angstrom": [[0.954, 3.948, 10.37], [8.64, 5.703, 7.566], [2.371, 9.896, 9.168], [5.654, 4.928, 6.756], [6.681, 10.021, 8.865], [6.205, 1.056, 9.15], [8.405, 4.217, 11.594], [8.508, 7.297, 14.882], [1.78, 4.911, 9.291], [6.353, 4.644, 8.202], [8.553, 8.902, 7.447], [0.934, 2.26, 12.38], [1.719, 0.686, 8.546], [4.716, 5.142, 13.261], [5.237, 2.394, 12.618], [0.503, 0.978, 13.388], [4.998, 1.024, 10.243], [9.713, 0.275, 12.692], [2.967, 1.622, 5.977], [2.766, 3.223, 5.666], [8.082, 9.222, 8.945], [2.188, 3.916, 8.035], [7.374, 7.915, 9.722], [1.591, 2.577, 10.913], [8.873, 7.211, 5.418], [7.969, 4.474, 8.412], [9.904, 9.843, 5.406], [2.728, 4.519, 6.62], [6.914, 4.455, 12.301], [0.227, 0.651, 5.947], [0.451, 7.987, 6.788], [4.494, 1.259, 5.484], [2.332, 2.6, 17.636], [9.235, 9.887, 9.836], [8.353, 4.546, 9.991], [3.051, 8.423, 9.362], [1.005, 1.471, 9.844], [4.675, 8.594, 9.516], [8.563, 2.838, 6.024], [3.142, 2.399, 11.158], [8.208, 5.837, 5.995], [7.398, 1.895, 9.787], [2.876, 1.287, 7.572], [6.093, 3.638, 14.834], [8.455, 3.114, 7.638], [5.592, 3.574, 5.89], [5.387, 7.154, 11.442], [9.53, 8.482, 6.234], [0.432, 0.506, 7.563], [6.58, 5.996, 5.947], [1.726, 0.815, 5.285], [2.424, 7.886, 10.713], [4.114, 5.325, 6.881], [0.811, 6.047, 8.574], [7.326, 1.817, 5.609], [5.974, 8.384, 10.485], [3.828, 0.097, 12.496], [4.344, 1.402, 11.66], [3.135, 9.702, 13.732], [1.43, 6.865, 7.322], [2.981, 1.717, 18.881], [1.761, 5.754, 6.171], [5.677, 3.829, 13.246], [8.893, 2.711, 11.939], [8.563, 4.352, 5.339], [2.884, 8.086, 13.654], [5.712, 1.647, 7.723], [3.059, 5.33, 10.115], [5.797, 2.002, 6.152], [6.43, 9.533, 11.584], [2.737, 7.598, 7.952], [9.898, 2.016, 5.643], [8.174, 3.052, 21.901], [9.648, 10.051, 23.286], [1.351, 5.84, 17.679], [9.649, 3.051, 23.286], [1.81, 8.301, 22.183], [6.664, 8.188, 19.911], [0.443, 4.799, 23.654], [2.923, 6.551, 21.898], [3.725, 5.582, 16.251], [5.644, 6.553, 21.704], [8.502, 1.302, 23.714], [3.251, 4.801, 23.712], [8.172, 6.554, 21.902], [3.969, 2.976, 19.345], [5.962, 3.164, 19.352], [3.104, 4.774, 18.068], [0.443, 8.302, 23.657], [5.494, 7.584, 15.013], [5.643, 10.051, 21.705], [0.366, 10.134, 19.441], [4.037, 9.98, 15.08], [0.59, 6.458, 19.515], [0.397, 3.05, 21.698], [5.692, 1.301, 23.661], [2.926, 3.051, 21.898], [8.503, 8.303, 23.715], [4.397, 3.05, 23.288], [1.278, 8.356, 19.983], [7.061, 1.302, 22.19], [3.25, 1.302, 23.711], [7.946, 8.393, 16.008], [1.642, 10.435, 13.801], [7.062, 4.802, 22.188], [6.852, 0.198, 14.656], [5.545, 6.391, 19.492], [5.819, 9.415, 15.756], [0.394, 10.05, 21.699], [6.736, 4.833, 20.109], [0.395, 6.552, 21.699], [8.504, 4.804, 23.714], [9.858, 5.249, 16.776], [7.059, 8.303, 22.191], [1.812, 4.8, 22.183], [1.766, 1.392, 19.979], [0.132, 4.097, 13.749], [5.872, 5.876, 16.24], [6.743, 1.275, 19.974], [4.394, 10.051, 23.289], [9.737, 7.105, 18.195], [8.916, 1.155, 16.535], [9.625, 5.013, 19.79], [8.104, 0.857, 18.316], [1.811, 1.302, 22.182], [9.648, 6.552, 23.286], [7.8, 5.864, 17.241], [5.692, 4.801, 23.658], [9.614, 1.447, 19.541], [4.395, 6.55, 23.288], [5.647, 3.05, 21.704], [7.926, 7.922, 17.986], [6.574, 9.96, 17.684], [6.939, 2.515, 17.713], [3.25, 8.301, 23.71], [0.93, 4.635, 15.518], [0.443, 1.302, 23.654], [5.306, 4.753, 18.037], [1.679, 4.61, 19.946], [0.998, 0.089, 17.692], [0.023, 3.339, 19.664], [2.922, 10.052, 21.899], [8.171, 10.052, 21.902], [5.691, 8.301, 23.664], [3.194, 6.388, 11.88], [2.095, 6.367, 15.03], [8.986, 9.535, 18.837], [0.522, 1.787, 16.655], [3.636, 6.264, 19.318], [6.348, 6.668, 13.11], [8.207, 7.971, 13.423], [7.658, 2.554, 15.638], [7.434, 6.037, 14.771], [5.507, 10.01, 19.563], [9.077, 4.016, 15.228], [3.906, 0.412, 18.707], [9.427, 5.109, 12.477], [9.172, 1.254, 10.538], [10.185, 3.428, 17.68], [7.815, 9.953, 12.992], [5.814, 7.375, 17.657], [9.995, 6.816, 15.278], [1.707, 5.344, 13.224], [0.264, 2.01, 14.621]]}, "structure_after_r2SCAN": {"cell_angstrom": [10.5, 10.5, 29.0], "elements": "O O O Si O Si Si Si Si O O O Si O O Si O O Si O Si O O Si O Si O Si O Si O O O O O Si O O Si O Si O O O O O O Si O O O O O O O Si O Si Si Si Si O Si O O O O O Si O O O O Hf O Hf Hf O O O O O O O O O Hf Hf O O O Hf O Hf O O O O Hf O Hf O O O Hf O Hf Hf O O O O Hf Hf Hf O Hf Hf O Hf O O O Hf Hf Hf O O O Hf O Hf O O O O O O O O Hf O O O Lu Lu O In O In O In O In O O O In O In O O O O", "tags": "10100111100101111100001100001000111111010101001000010001111010110101010022122122122221112121112222212211211121221221111211112212122111212111122211111111111111111111", "positions_angstrom": [[0.942, 3.959, 10.334], [8.64, 5.703, 7.566], [2.34, 9.902, 9.192], [5.654, 4.928, 6.756], [6.681, 10.021, 8.865], [6.284, 1.073, 9.128], [8.438, 4.23, 11.532], [8.651, 7.202, 14.523], [1.782, 4.926, 9.275], [6.353, 4.644, 8.202], [8.553, 8.902, 7.447], [1.249, 2.255, 12.309], [1.719, 0.686, 8.546], [4.886, 5.258, 13.278], [4.99, 2.48, 12.616], [0.626, 0.961, 13.178], [5.217, 0.976, 10.331], [9.976, 0.267, 12.294], [2.967, 1.622, 5.977], [2.766, 3.223, 5.666], [8.082, 9.222, 8.945], [2.188, 3.916, 8.035], [7.368, 7.846, 9.559], [1.691, 2.623, 10.795], [8.873, 7.211, 5.418], [7.969, 4.474, 8.412], [9.904, 9.843, 5.406], [2.728, 4.519, 6.62], [6.914, 4.206, 12.108], [0.227, 0.651, 5.947], [0.451, 7.987, 6.788], [4.494, 1.259, 5.484], [2.341, 2.407, 17.197], [9.073, 9.859, 10.034], [8.411, 4.546, 9.944], [3.04, 8.429, 9.338], [0.979, 1.513, 9.787], [4.662, 8.612, 9.396], [8.563, 2.838, 6.024], [3.241, 2.37, 10.739], [8.208, 5.837, 5.995], [7.517, 1.892, 9.732], [2.876, 1.287, 7.572], [6.157, 3.602, 14.703], [8.455, 3.114, 7.638], [5.592, 3.574, 5.89], [5.391, 6.815, 11.065], [9.53, 8.482, 6.234], [0.432, 0.506, 7.563], [6.58, 5.996, 5.947], [1.726, 0.815, 5.285], [2.454, 7.886, 10.695], [4.114, 5.325, 6.881], [0.811, 6.047, 8.574], [7.326, 1.817, 5.609], [5.93, 8.171, 10.296], [3.697, 0.128, 12.292], [4.32, 1.438, 11.56], [3.17, 9.718, 13.597], [1.43, 6.865, 7.322], [3.002, 1.538, 18.435], [1.761, 5.754, 6.171], [5.695, 3.852, 13.144], [9.183, 2.808, 11.852], [8.563, 4.352, 5.339], [2.897, 8.117, 13.542], [5.712, 1.647, 7.723], [3.064, 5.316, 10.092], [5.797, 2.002, 6.152], [6.358, 9.044, 11.66], [2.737, 7.598, 7.952], [9.898, 2.016, 5.643], [8.147, 2.878, 21.444], [9.621, 9.876, 22.828], [1.416, 5.752, 17.255], [9.622, 2.877, 22.828], [1.783, 8.126, 21.725], [6.665, 8.023, 19.485], [0.416, 4.625, 23.196], [2.896, 6.376, 21.44], [3.727, 5.525, 15.885], [5.617, 6.378, 21.246], [8.475, 1.128, 23.257], [3.224, 4.627, 23.254], [8.145, 6.38, 21.444], [3.993, 2.784, 18.89], [5.983, 2.998, 18.871], [3.147, 4.602, 17.618], [0.416, 8.127, 23.199], [5.602, 7.656, 14.619], [5.616, 9.877, 21.247], [0.368, 9.926, 19.009], [4.224, 10.077, 14.796], [0.641, 6.307, 19.054], [0.37, 2.876, 21.24], [5.665, 1.126, 23.203], [2.899, 2.877, 21.44], [8.476, 8.129, 23.257], [4.37, 2.876, 22.83], [1.327, 8.184, 19.564], [7.034, 1.128, 21.732], [3.223, 1.128, 23.254], [8.075, 8.31, 15.63], [1.699, 10.474, 13.845], [7.035, 4.628, 21.73], [7.111, 0.242, 14.122], [5.564, 6.206, 19.02], [6.044, 9.462, 15.27], [0.367, 9.876, 21.241], [6.76, 4.651, 19.652], [0.368, 6.377, 21.242], [8.477, 4.629, 23.256], [9.79, 5.012, 16.516], [7.032, 8.128, 21.734], [1.786, 4.625, 21.725], [1.776, 1.247, 19.527], [0.113, 4.049, 13.477], [5.86, 5.721, 15.728], [6.721, 1.098, 19.541], [4.367, 9.876, 22.831], [9.755, 6.98, 17.822], [8.962, 0.895, 16.187], [9.671, 4.806, 19.117], [8.137, 0.68, 17.944], [1.784, 1.127, 21.724], [9.621, 6.377, 22.828], [7.799, 5.734, 16.827], [5.665, 4.626, 23.201], [9.657, 1.247, 19.157], [4.368, 6.375, 22.831], [5.62, 2.876, 21.246], [7.931, 7.756, 17.566], [6.603, 9.814, 17.246], [7.025, 2.347, 17.297], [3.223, 8.127, 23.252], [0.934, 4.434, 15.254], [0.416, 1.128, 23.196], [5.317, 4.56, 17.57], [1.694, 4.438, 19.508], [1.062, -0.18, 17.277], [0.098, 3.118, 19.188], [2.895, 9.877, 21.441], [8.145, 9.878, 21.444], [5.664, 8.127, 23.206], [3.234, 6.382, 11.86], [1.923, 6.324, 14.914], [8.996, 9.36, 18.455], [0.572, 1.506, 16.255], [3.659, 6.06, 18.887], [6.434, 6.904, 12.785], [8.518, 7.939, 13.082], [7.755, 2.303, 15.197], [7.491, 6.039, 14.349], [5.491, 9.822, 19.098], [9.017, 3.928, 14.909], [3.889, 0.216, 18.266], [9.368, 5.226, 12.38], [9.356, 1.376, 10.361], [10.206, 3.135, 17.241], [8.106, 9.833, 12.446], [5.841, 7.178, 17.24], [10.075, 6.635, 15.023], [1.694, 5.345, 13.033], [0.084, 1.942, 14.325]]}, "run_times": ["melt and quench of 2 cells with the learned potential PET-MAD, 64 runs (164 atoms): 2,206 to 5,253 s each on 4 vCPUs (AMD EPYC, Intel Xeon).", "r²SCAN relaxation, 128 runs (164 atoms): 121 to 874 s each on 16 vCPUs (AMD EPYC, Intel Xeon).", "HSE06 single point, 4 runs (164 atoms): 380 to 559 s each on 16 vCPUs (AMD EPYC)."]}